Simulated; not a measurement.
{"formula": "MnGa", "space_group": "P4/mmm", "property": "dilute substitutional solute", "of": {"solute": "Si"}, "method": {"name": "r²SCAN supercell, relaxed in a fixed cell and corrected for its strain", "program": "dft", "known_error": "In pure non-magnetic metals, plain r²SCAN missed 22 measured heats of solution by 0.13 eV on average and up to 0.5, 32 changes of volume by 0.6 Å³ and up to 3.8, with transition metals' the worst, and 18 bindings with a vacancy by 0.07 eV and up to 0.2, and all three heats at saturation were 0.3 to 0.7 eV too high; no compound was checked; no magnet was checked in this functional."}, "notes": ["One atom of Si took the place of one of Ga or Mn in an antiferromagnetic supercell of 64 atoms that repeats every 10.7 Å, and the atoms were relaxed in the fixed cell. Each of two unlike sites was calculated.", "The remaining notes are on the crystal's structure and ground state.", "r²SCAN can give a metal moments that are too large, or that the real one lacks, and can choose the wrong order.", "r²SCAN's large moments on Mn made several metals' volumes over 5% too large in our tests."], "caution": "The crystal's structure or ground state is in some doubt; see the notes after the results.", "structure": {"cell": {"a": 2.78, "c": 3.654}, "sites": [["Mn", "1a", 0, 0, 0], ["Ga", "1d", 0.5, 0.5, 0.5]], "relaxed_in": "r²SCAN", "starting_structure": "a calculated one from the Materials Project"}, "values": {"replaces": "Ga", "heat_of_solution_from_its_element_eV": -0.3, "chemical_potential_of_the_replaced_atom_for_that_heat_from_its_element_eV": -0.36, "heat_of_solution_at_saturation_eV": 0.34, "change_of_volume_Å3_per_solute_atom": -4.1}, "ground_state": {"method": "r²SCAN", "program": "dft", "energy_above_hull_meV_per_atom": 0, "magnetic_order": "antiferromagnetic"}, "notes_on_the_results": {"notes": ["Its heat of solution on Ga is −0.30 eV, counted from Si (space group Fd-3m), so dissolving it gives off heat. That is for the growth of the host that favours the solute most, with a chemical potential, counted from the element at 0 K, of −0.36 eV for Ga, in equilibrium with solid Mn₃Ga from the Materials Project. The heat would be 0.85 eV on Mn, in the growth that favours each. So those differences needn't be site preferences. The Si prefers the site of Ga to that of Mn by 1.43 eV where the host is grown poorest in Ga, and the site of Ga to that of Mn by 0.86 eV where it is poorest in Mn. At saturation the heat on Ga is 0.34 eV, with chemical potentials, counted from the elements at 0 K, of −0.35 eV for Si and −0.08 eV for Ga, in equilibrium with solid MnGa₄ from the Materials Project and solid Mn₅Si₃ from the Materials Project. The higher the heat at saturation, the less dissolves.", "With the Si on Ga, relaxing moves the nearest atoms: 8 Mn by 0.05 Å inwards; 4 Ga by 0.02 Å outwards. The Si stays on the site, and as nearest neighbours has 8 Mn at 2.64 Å and 4 Ga at 2.80 Å. By the cell's stress and the host's bulk modulus, each atom of Si would shrink the crystal by 4.1 Å³, or 29% of a mean atom's volume. The Si has next to no moment.", "On Mn the Si would change the volume by +0.0 Å³, and has 4 Mn at 2.62 Å and 8 Ga at 2.74 Å.", "No site between the atoms was calculated. Each cell was relaxed again after the Si had been pushed 0.3 Å off its place, so that no symmetry could hold it. That gained no more than 0.02 eV. A lower form may still have been missed. Zero-point motion and the entropy of vibrations are left out.", "The remaining notes are on the crystal's structure and ground state.", "Against the structure on which the magnetic orders were first compared, the lowest one's relaxation strains the crystal by up to 3.6%."]}, "run_times": {"this_property": ["Choice of a supercell: 3 s on 16 vCPUs (AMD EPYC).", "r²SCAN single point (4 atoms, 3,072 k-points, spin-polarised): 14 s on 4 vCPUs (AMD EPYC).", "r²SCAN single point, 2 runs (4 atoms, 3,072 k-points, spin-polarised): 15 to 16 s each on 4 vCPUs (AMD EPYC).", "r²SCAN single point, 2 runs (64 atoms, 192 k-points, spin-polarised): 2.2 to 2.7 min each on 16 vCPUs (AMD EPYC).", "r²SCAN relaxation in a fixed cell, 6 runs (64 atoms, 16 k-points, spin-polarised): from 34 s (4 steps) to 2.2 min (5 steps) on 16 vCPUs (AMD EPYC), summing to 6.9 min.", "Together these used 3.2 vCPU-hours.", "Its runs, timed or not, include those on the perfect crystal, but not any shared ones behind its elements' energies and its competing phases."]}}